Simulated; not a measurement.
{"material": "amorphous Al₀.₇Be₀.₃O₁.₃₅ on 4H-SiC", "family": "amorphous insulators on GaN and silicon carbide", "design": {"channel": "4H-SiC", "host": "Al", "guest": "Be", "share": 0.3, "nitrogen": 0}, "what": "one cell of amorphous Al₀.₇Be₀.₃O₁.₃₅", "formula": "Al40Be17O77", "method": "Quenched from the melt with the learned potential PET-MAD, which also gave the vibrations, and relaxed with its cell in r²SCAN (our DFT code). The gap with vibrations is from one snapshot, so its difference from the gap at rest is noisy. A gap is at Γ. It passes over one filled level for every 20 anions, and up to as many empty ones that are spread over fewer than ten atoms. Our DFT code is version 0.2.0, and VASP is version 6.6.1, in our patched build r10. PET-MAD gives forces in two ways, as the gradient of its energy and by a quicker direct prediction, which needn't agree with it. This cell was quenched with the gradient, and the glasses in the method's own check against measurements with the direct forces. The optical permittivity is from r²SCAN in VASP.", "check_against_measurements": {"summary": "Barriers for holes were compared with 18 photoemission values from three groups, mostly of simple oxides on GaN. A change of insulator within one group's values was 0.63 eV off, against 1.03 eV for predicting no change, but among the metal oxides alone it was hardly better than predicting no change. Barriers for electrons failed the same check (1.6 eV off, no better than no change), and oxynitrides, the interface's own dipole and the other properties are unchecked.", "properties": {"barrier for holes": {"bar": "missed, with an error in a change of 0.63 eV, where 0.5 was allowed and predicting no change gives 1.03", "least_change_taken_as_resolved": "0.65 eV"}}, "failed": {"barrier for electrons": "an error in a change of 1.63 eV, against a bar of 0.50 and 1.60 for predicting no change"}}, "known_limit": "Against 12 measured cases on GaN and SiC, ten of this method's conduction edges were within about 0.8 eV, as often high as low. MgO's was about 3 eV too low, and that of an oxide of Al and Ti 1.5 eV too high. So a change in the barrier for electrons between insulators was no better than predicting none.", "caveats": ["By our own rule, a cell is partly crystallised if its cations' strongest Bragg peak is over half a perfect crystal's. Glassy ones have 0.15 to 0.4 of it, and some lie between.", "The hybrid's gaps of these glasses can miss those of real films by about 2 eV either way. Silica's is 9.9 eV against a measured 8.9 (Afanas'ev and Stesmans, 2000), and MgO's barriers on GaN are 2.3 eV for holes and 0.1 for electrons, against a measured 1.2 and 2.8 (Supardan and colleagues, 2019)."], "quench_ps": 14.4, "partly_crystallised": false, "density_g_cm3": 2.715, "optical_permittivity_zz": 2.613, "gap_ev": {"r2scan": 4.29, "hse06": 5.401, "dielectric_dependent_pbe0": 7.471, "dielectric_dependent_pbe0_with_vibrations": 7.141}, "cations": {"Al": {"anions_around": 4.3, "median_bond_angstrom": 1.791}, "Be": {"anions_around": 3.412, "median_bond_angstrom": 1.582}}, "largest_force_left_ev_angstrom": 0.018, "structure_from_learned_potential": {"lattice_angstrom": [[11.494, 0.0, 0.0], [0.0, 11.494, 0.0], [0.0, 0.0, 11.494]], "sites_fractional": [["Al", 0.4225, 0.9551, 0.0891], ["O", 0.9644, 0.8152, 0.6928], ["O", 0.3496, 0.2396, 0.357], ["Al", 0.3247, 0.6316, 0.3212], ["Al", 0.872, 0.5669, 0.4747], ["O", 0.474, 0.8567, 0.5717], ["O", 0.3507, 0.0743, 0.1586], ["O", 0.1087, 0.0433, 0.0352], ["O", 0.5508, 0.7072, 0.7009], ["O", 0.6228, 0.9088, 0.8089], ["Al", 0.1939, 0.2399, 0.3507], ["O", 0.1633, 0.1056, 0.417], ["Be", 0.6735, 0.1512, 0.2304], ["Al", 0.1735, 0.4966, 0.4606], ["Al", 0.3993, 0.3655, 0.4335], ["O", 0.8458, 0.8337, 0.2263], ["Be", 0.3173, 0.0506, 0.7509], ["Al", 0.9938, 0.5438, 0.925], ["Al", 0.7533, 0.9292, 0.2975], ["O", 0.8758, 0.4325, 0.2078], ["Be", 0.6242, 0.3628, 0.7415], ["Al", 0.0937, 0.7602, 0.7602], ["O", 0.0628, 0.0221, 0.6642], ["O", 0.7862, 0.8739, 0.0017], ["Be", 0.3599, 0.755, 0.1151], ["Al", 0.0381, 0.1678, 0.9747], ["O", 0.6889, 0.3392, 0.8623], ["Al", 0.4692, 0.5895, 0.7426], ["Be", 0.2352, 0.2341, 0.8586], ["O", 0.0721, 0.5995, 0.803], ["Al", 0.6003, 0.8584, 0.6628], ["O", 0.1764, 0.9066, 0.4902], ["O", 0.1344, 0.3454, 0.4392], ["O", 0.7259, 0.8113, 0.5838], ["O", 0.3559, 0.3325, 0.5753], ["Al", 0.1936, 0.0794, 0.1571], ["O", 0.3023, 0.3169, 0.7817], ["Be", 0.0866, 0.9135, 0.9987], ["O", 0.773, 0.4645, 0.4138], ["O", 0.0446, 0.8265, 0.0901], ["O", 0.7551, 0.1091, 0.9388], ["Al", 0.4303, 0.1284, 0.2873], ["O", 0.8283, 0.6976, 0.4125], ["O", 0.1822, 0.4736, 0.6307], ["O", 0.9684, 0.3875, 0.667], ["O", 0.8105, 0.0138, 0.4049], ["O", 0.1395, 0.2233, 0.6362], ["O", 0.1183, 0.8697, 0.8761], ["Be", 0.5155, 0.9553, 0.8711], ["Al", 0.7841, 0.6107, 0.8996], ["Al", 0.8448, 0.2926, 0.1561], ["O", 0.3108, 0.4767, 0.3816], ["O", 0.1663, 0.233, 0.1977], ["Be", 0.9116, 0.7393, 0.3081], ["Al", 0.4532, 0.0038, 0.5434], ["Al", 0.5433, 0.5731, 0.1231], ["O", 0.2021, 0.6431, 0.4175], ["Al", 0.4873, 0.8557, 0.3386], ["Al", 0.2497, 0.6055, 0.7053], ["Al", 0.7674, 0.875, 0.8505], ["O", 0.9324, 0.2246, 0.4768], ["O", 0.5541, 0.1902, 0.2449], ["O", 0.9552, 0.2363, 0.0762], ["Be", 0.7743, 0.4822, 0.2754], ["O", 0.5897, 0.0283, 0.6138], ["O", 0.719, 0.3066, 0.0652], ["O", 0.6005, 0.6474, 0.4704], ["Al", 0.834, 0.3608, 0.7407], ["Al", 0.8169, 0.161, 0.4139], ["O", 0.3771, 0.6043, 0.6148], ["O", 0.9826, 0.1526, 0.8363], ["O", 0.404, 0.7426, 0.4029], ["Al", 0.6422, 0.417, 0.9887], ["Al", 0.8996, 0.7675, 0.0976], ["O", 0.0366, 0.473, 0.0541], ["Al", 0.0309, 0.2988, 0.5521], ["Al", 0.699, 0.0002, 0.036], ["O", 0.5434, 0.9885, 0.9999], ["O", 0.4436, 0.0053, 0.3867], ["O", 0.7001, 0.024, 0.1841], ["O", 0.5004, 0.4455, 0.0329], ["O", 0.0414, 0.7838, 0.3489], ["O", 0.346, 0.5627, 0.8359], ["Be", 0.8492, 0.1103, 0.8145], ["Be", 0.7005, 0.7519, 0.4526], ["O", 0.6626, 0.5351, 0.2282], ["Be", 0.7257, 0.2367, 0.9491], ["O", 0.2657, 0.4543, 0.0682], ["Al", 0.368, 0.5227, 0.9863], ["Al", 0.4313, 0.3296, 0.7059], ["O", 0.6945, 0.2195, 0.4983], ["Be", 0.2349, 0.332, 0.6538], ["Be", 0.0893, 0.1297, 0.7465], ["O", 0.4621, 0.5829, 0.258], ["O", 0.017, 0.5223, 0.482], ["Al", 0.8348, 0.739, 0.66], ["O", 0.7745, 0.7284, 0.8027], ["O", 0.9057, 0.6617, 0.9785], ["Al", 0.6839, 0.3722, 0.5005], ["Al", 0.4702, 0.7053, 0.543], ["O", 0.6394, 0.843, 0.3599], ["Al", 0.1277, 0.76, 0.4772], ["Be", 0.1603, 0.9778, 0.3768], ["Al", 0.1273, 0.8037, 0.2195], ["O", 0.7944, 0.2005, 0.7231], ["O", 0.2535, 0.7529, 0.7669], ["O", 0.9397, 0.6478, 0.2003], ["O", 0.4305, 0.6545, 0.0479], ["Al", 0.2775, 0.8593, 0.873], ["O", 0.8656, 0.4823, 0.8526], ["O", 0.3262, 0.057, 0.6153], ["Al", 0.575, 0.5488, 0.357], ["O", 0.5196, 0.4481, 0.7503], ["O", 0.5553, 0.2437, 0.702], ["O", 0.1188, 0.6848, 0.6172], ["O", 0.1559, 0.2672, 0.9598], ["O", 0.454, 0.8475, 0.1901], ["Al", 0.151, 0.362, 0.0785], ["O", 0.7843, 0.2178, 0.2731], ["O", 0.256, 0.7174, 0.2032], ["O", 0.8786, 0.5993, 0.6264], ["Al", 0.0271, 0.5376, 0.6466], ["O", 0.8505, 0.9779, 0.7746], ["O", 0.6729, 0.5684, 0.9919], ["Al", 0.175, 0.0548, 0.5649], ["O", 0.2161, 0.1091, 0.8136], ["Be", 0.9599, 0.9487, 0.7033], ["O", 0.1691, 0.955, 0.2472], ["O", 0.547, 0.4135, 0.4351], ["Al", 0.6672, 0.1584, 0.6388], ["Be", 0.9564, 0.5254, 0.1564], ["O", 0.7171, 0.405, 0.6472], ["O", 0.3885, 0.9587, 0.8216], ["O", 0.3193, 0.8612, 0.02]]}, "structure_after_r2scan": {"lattice_angstrom": [[11.559, 0.008, -0.076], [0.008, 11.359, 0.192], [-0.076, 0.192, 11.483]], "sites_fractional": [["Al", 0.4219, 0.96, 0.0855], ["O", 0.9651, 0.8146, 0.6902], ["O", 0.3492, 0.2428, 0.3542], ["Al", 0.3247, 0.6339, 0.323], ["Al", 0.8725, 0.5673, 0.4761], ["O", 0.4737, 0.8564, 0.5706], ["O", 0.3511, 0.0796, 0.1542], ["O", 0.1091, 0.0445, 0.0342], ["O", 0.5526, 0.7046, 0.7025], ["O", 0.6234, 0.9052, 0.8092], ["Al", 0.1943, 0.244, 0.3482], ["O", 0.1622, 0.1078, 0.4149], ["Be", 0.6729, 0.1558, 0.2266], ["Al", 0.1735, 0.4984, 0.4614], ["Al", 0.4005, 0.3659, 0.4325], ["O", 0.8436, 0.8347, 0.2242], ["Be", 0.319, 0.0533, 0.749], ["Al", 0.9942, 0.5403, 0.9271], ["Al", 0.7537, 0.9298, 0.2965], ["O", 0.8697, 0.4325, 0.2018], ["Be", 0.6256, 0.3629, 0.742], ["Al", 0.094, 0.7597, 0.7608], ["O", 0.064, 0.0217, 0.6649], ["O", 0.7849, 0.8691, 0.0027], ["Be", 0.3591, 0.7574, 0.1152], ["Al", 0.0356, 0.1705, 0.9736], ["O", 0.6861, 0.3384, 0.8649], ["Al", 0.4686, 0.5885, 0.7462], ["Be", 0.235, 0.232, 0.86], ["O", 0.0722, 0.5965, 0.8051], ["Al", 0.6, 0.8574, 0.6628], ["O", 0.1752, 0.907, 0.4922], ["O", 0.1317, 0.3481, 0.434], ["O", 0.7241, 0.8116, 0.584], ["O", 0.357, 0.3314, 0.5746], ["Al", 0.1949, 0.0806, 0.1547], ["O", 0.3058, 0.3123, 0.7816], ["Be", 0.0871, 0.9141, 0.9969], ["O", 0.7758, 0.4639, 0.4136], ["O", 0.042, 0.8275, 0.0905], ["O", 0.758, 0.1056, 0.9367], ["Al", 0.4295, 0.1335, 0.2832], ["O", 0.8264, 0.7005, 0.4139], ["O", 0.1835, 0.4721, 0.6317], ["O", 0.9693, 0.3853, 0.6653], ["O", 0.8116, 0.0098, 0.4055], ["O", 0.1414, 0.2238, 0.6346], ["O", 0.1173, 0.8681, 0.8761], ["Be", 0.5171, 0.9535, 0.8691], ["Al", 0.7853, 0.6055, 0.9006], ["Al", 0.8439, 0.2903, 0.155], ["O", 0.3098, 0.4789, 0.3831], ["O", 0.1662, 0.2349, 0.1949], ["Be", 0.9106, 0.741, 0.3091], ["Al", 0.4509, 0.005, 0.5422], ["Al", 0.541, 0.5729, 0.1254], ["O", 0.2026, 0.647, 0.4183], ["Al", 0.4869, 0.8588, 0.3375], ["Al", 0.2501, 0.6064, 0.7056], ["Al", 0.7679, 0.8727, 0.8507], ["O", 0.9339, 0.2197, 0.4796], ["O", 0.5546, 0.1942, 0.2456], ["O", 0.9489, 0.2331, 0.0721], ["Be", 0.7741, 0.4831, 0.2743], ["O", 0.5874, 0.0285, 0.6141], ["O", 0.7142, 0.2973, 0.0675], ["O", 0.6008, 0.6467, 0.4728], ["Al", 0.8365, 0.3606, 0.7388], ["Al", 0.8176, 0.1581, 0.4167], ["O", 0.3765, 0.6058, 0.6176], ["O", 0.9844, 0.1519, 0.834], ["O", 0.4053, 0.7431, 0.4027], ["Al", 0.6376, 0.4127, 0.9904], ["Al", 0.8976, 0.767, 0.0978], ["O", 0.039, 0.4715, 0.0597], ["Al", 0.0309, 0.2997, 0.5498], ["Al", 0.6988, 0.9976, 0.0352], ["O", 0.5438, 0.9889, 0.9969], ["O", 0.4418, 0.0075, 0.3849], ["O", 0.6991, 0.0273, 0.1813], ["O", 0.4992, 0.4446, 0.0387], ["O", 0.0394, 0.787, 0.3493], ["O", 0.3462, 0.5608, 0.8376], ["Be", 0.851, 0.1088, 0.815], ["Be", 0.6995, 0.7533, 0.4542], ["O", 0.6616, 0.5405, 0.2297], ["Be", 0.7263, 0.2334, 0.9496], ["O", 0.2676, 0.4543, 0.071], ["Al", 0.3682, 0.524, 0.9889], ["Al", 0.4331, 0.3279, 0.706], ["O", 0.6979, 0.2187, 0.4999], ["Be", 0.2366, 0.3303, 0.6535], ["Be", 0.091, 0.1276, 0.7469], ["O", 0.4607, 0.5844, 0.2593], ["O", 0.0176, 0.525, 0.4829], ["Al", 0.8355, 0.7387, 0.6595], ["O", 0.7783, 0.7268, 0.8026], ["O", 0.9055, 0.6556, 0.9826], ["Al", 0.685, 0.3724, 0.5012], ["Al", 0.4717, 0.7044, 0.5436], ["O", 0.638, 0.8451, 0.3583], ["Al", 0.1261, 0.7608, 0.4779], ["Be", 0.161, 0.9792, 0.3767], ["Al", 0.1261, 0.8045, 0.2205], ["O", 0.7936, 0.2012, 0.7244], ["O", 0.2525, 0.754, 0.7679], ["O", 0.94, 0.6466, 0.2057], ["O", 0.4293, 0.6572, 0.0476], ["Al", 0.2762, 0.8615, 0.8717], ["O", 0.8679, 0.4774, 0.8537], ["O", 0.3249, 0.0577, 0.6132], ["Al", 0.5753, 0.5527, 0.3578], ["O", 0.5195, 0.4462, 0.752], ["O", 0.5577, 0.2434, 0.7012], ["O", 0.1195, 0.6838, 0.6189], ["O", 0.1539, 0.2705, 0.9572], ["O", 0.4532, 0.8502, 0.1892], ["Al", 0.1543, 0.3615, 0.0785], ["O", 0.7848, 0.2169, 0.2751], ["O", 0.255, 0.7189, 0.2025], ["O", 0.8809, 0.5988, 0.6271], ["Al", 0.0291, 0.5371, 0.6479], ["O", 0.8521, 0.9763, 0.7743], ["O", 0.6725, 0.5641, 0.9893], ["Al", 0.1737, 0.0553, 0.5638], ["O", 0.218, 0.1062, 0.8154], ["Be", 0.9601, 0.9487, 0.7027], ["O", 0.1714, 0.9556, 0.2481], ["O", 0.5478, 0.4134, 0.4351], ["Al", 0.6673, 0.1569, 0.6409], ["Be", 0.9553, 0.5256, 0.1566], ["O", 0.7174, 0.4076, 0.6468], ["O", 0.3909, 0.9578, 0.8184], ["O", 0.3172, 0.8664, 0.0194]]}, "run_times": ["r²SCAN and HSE06 on the channel's crystal in our DFT code (8 atoms): 8 s on 16 vCPUs (Intel Xeon).", "melt and quench of the insulator on the channel with PET-MAD, 10 runs (300 atoms): 717 to 1,975 s each on 16 vCPUs (AMD EPYC, Intel Xeon).", "r²SCAN relaxation of the stack in our DFT code, 10 runs (396 atoms): 125 to 589 s each on 16 vCPUs (AMD EPYC, Intel Xeon).", "melt, quench and vibrations of the glass with PET-MAD, on its energy's gradient, 6 runs (134 atoms): 3,605 to 5,161 s each on 4 vCPUs (AMD EPYC).", "r²SCAN relaxation of the glass in our DFT code, 6 runs (134 atoms): 133 to 531 s each on 16 vCPUs (AMD EPYC, Intel Xeon).", "levels of the glass in our DFT code, once with HSE06 and twice with dielectric-dependent PBE0, 6 runs (134 atoms): 140 to 253 s each on 16 vCPUs (AMD EPYC)."]}